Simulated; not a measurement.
{"formula": "HfNbCu2Si4", "space_group": "P4mm", "property": "relaxed structure and formation energy", "method": {"name": "r²SCAN", "program": "dft", "known_error": "On alloys and other crystals with few anions or none in our tests, it missed measured formation enthalpies by 0.05 eV per atom and volumes by 1.5% on average. Its competing phases and elements may have used one too. Put on one zero, their energies agreed within 0.13 meV per atom in nine of ten, but about one magnetic run in fifty ended in another state."}, "notes": ["A learned potential took the relaxation's first steps, and DFT finished it. No distortion of lower symmetry was looked for, except any that an order of spins or orbitals brings, so the crystal may be unstable against one.", "The values with spin–orbit coupling rest on a further run, with no atom moved. All the others leave it out.", "The hull is built from a list of measured and predicted phases of these elements, in the same method. Most of those were relaxed by a learned potential and then loosely by DFT, which in a few left the potential's cell as it was.", "In our tests the cohesive energies of 22 transition metals missed by 0.4 eV per atom on average, and a compound carries its elements' errors in proportion.", "The states at the Fermi level are averaged over about 0.1 eV.", "A label such as Si1 counts that element's sites, in the structure's order.", "Our list of phases has no other structure of this formula, so none was compared."], "structure": {"cell": {"a": 3.613, "c": 8.885}, "sites": [["Hf", "1a", 0, 0, 0], ["Nb", "1b", 0.5, 0.5, 0.4612], ["Cu", "2c", 0.5, 0, 0.7287], ["Si", "1a", 0, 0, 0.5516], ["Si", "1b", 0.5, 0.5, 0.9046], ["Si", "2c", 0.5, 0, 0.2369]], "relaxed_in": "r²SCAN", "before_relaxation": {"source": "a calculated one from the Open Quantum Materials Database", "space_group": "P4mm", "cell": {"a": 3.628, "c": 8.899}, "sites": [["Hf", "1a", 0, 0, 0], ["Nb", "1b", 0.5, 0.5, 0.4589], ["Cu", "2c", 0.5, 0, 0.7285], ["Si", "1a", 0, 0, 0.549], ["Si", "1b", 0.5, 0.5, 0.9081], ["Si", "2c", 0.5, 0, 0.2349]]}}, "values": {"formation_energy_eV_per_atom": -0.465, "energy_above_hull_meV_per_atom": 4, "cohesive_energy_eV_per_atom": 5.37, "band_gap_eV": 0.0, "states_at_fermi_level_per_eV_per_atom": 0.17, "unenhanced_sommerfeld_coefficient_mJ_per_K2_per_mol_of_atoms": 0.4, "density_g_per_cm3": 7.31, "volume_Å3_per_atom": 14.5, "magnetic_order": "none", "formation_energy_with_spin_orbit_eV_per_atom": -0.464, "band_gap_with_spin_orbit_eV": 0.0, "states_at_fermi_level_with_spin_orbit_per_eV_per_atom": 0.17, "dimensions_of_bonding": 3, "is_polar": true, "nearest_neighbours_Å": {"Cu–Si": 2.39, "Si–Si": 2.55, "Nb–Si": 2.68, "Hf–Si": 2.69}, "neighbours": {"Hf": "8 Si (4 at 2.69 and 4 at 2.77 Å) and 4 Cu at 3.01 Å [distorted cuboctahedron]", "Nb": "8 Si (4 at 2.68 and 4 at 2.69 Å) and 4 Cu at 2.99 Å [distorted cuboctahedron]", "Cu": "4 Si (2 at 2.39 and 2 at 2.40 Å), 4 Cu at 2.55 Å, 2 Nb at 2.99 Å and 2 Hf at 3.01 Å [cuboctahedron]", "Si1": "4 Cu at 2.40 Å and 4 Nb at 2.68 Å", "Si2": "4 Cu at 2.39 Å and 4 Hf at 2.69 Å", "Si3": "4 Si at 2.55 Å, 2 Nb at 2.69 Å and 2 Hf at 2.77 Å"}, "shortest_distances_of_other_pairs_Å": {"Hf–Hf": 3.61, "Nb–Nb": 3.61}, "lowest_mixture_of_other_formulas": [{"formula": "NbCuSi2", "space_group": "P4/nmm", "share_of_atoms": 0.5, "formation_energy_eV_per_atom": -0.454, "structure_is_from": "Alexandria"}, {"formula": "Hf3Cu4Si6", "space_group": "I4/mmm", "share_of_atoms": 0.375, "formation_energy_eV_per_atom": -0.461, "structure_is_by_analogy": true}, {"formula": "Hf4CuSi4", "space_group": "C2/m", "share_of_atoms": 0.086, "formation_energy_eV_per_atom": -0.793, "structure_is_from": "the Materials Project"}, {"formula": "Si", "share_of_atoms": 0.038}], "energy_above_that_mixture_meV_per_atom": 4}, "notes_on_the_results": {"notes": ["The formation energy is relative to hcp Hf, bcc Nb, fcc Cu and diamond Si.", "No lower state came from starting with parallel or opposed spins."]}, "run_times": {"relaxation_and_ground_state": ["The learned potential PET-MAD, first guess at the structure, which DFT may not use (8 atoms): 13 s on 4 vCPUs (AMD EPYC).", "r²SCAN single point, 11 runs: from 8 s (8 atoms, 294 k-points, light settings) to 42 s (16 atoms, 144 k-points, spin-polarised, light settings) on 4 vCPUs (AMD EPYC), summing to 3.8 min.", "r²SCAN single point (16 atoms, 144 k-points, spin-polarised, light settings): 22 s on 16 vCPUs (AMD EPYC).", "r²SCAN relaxation (8 atoms, 300 k-points, 5 steps): 21 s on 4 vCPUs (AMD EPYC).", "r²SCAN single point with band energies (8 atoms, 384 k-points, bands at 186 k-points): 25 s on 4 vCPUs (AMD EPYC).", "r²SCAN single point with density of states (8 atoms, 144 k-points, 1,152-point k-mesh for the density of states): 21 s on 4 vCPUs (AMD EPYC).", "r²SCAN+SOC single point with density of states (8 atoms, 144 k-points, 1,152-point k-mesh for the density of states): 23 s on 16 vCPUs (AMD EPYC).", "Together these used 32 vCPU-minutes."]}}